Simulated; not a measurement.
{"formula": "Mg16Al13", "space_group": "Cm", "property": "Bader charges", "method": {"name": "r²SCAN, with Bader's analysis of the density", "program": "our DFT code", "known_error": "In our tests on over 100 crystals, our DFT code's and VASP's mean charges of an element differed by 0.01 e in the median, and by about 0.3 e at most, in perchlorates, where our DFT code's match a calculation with all the electrons."}, "notes": ["Sites are numbered by element in the order of the structure's list, and are given only where an element's atoms differ by 0.05 e or more.", "A Bader charge is not an oxidation state: in a salt it's usually smaller, and in an alloy it also counts how the atoms share the space.", "Our own script averages the atoms' charges, and gives any maximum of the density on a bond between two like atoms of a non-metal or metalloid to those atoms.", "Electrons between the atoms, as in an electride, count as an atom's unless the density has a maximum there."], "structure": {"cell": {"a": 10.427, "b": 14.685, "c": 9.012, "beta": 124.89}, "sites": [["Mg", "2a", 0, 0, 0], ["Mg", "2a", 0.0047, 0, 0.3489], ["Mg", "2a", 0.3166, 0, 0.0594], ["Mg", "2a", 0.3567, 0, 0.6878], ["Mg", "4b", 0.0175, 0.306, 0.6629], ["Mg", "4b", 0.0445, 0.3615, 0.3525], ["Mg", "4b", 0.2028, 0.2007, 0.0311], ["Mg", "4b", 0.3306, 0.326, 0.3527], ["Mg", "4b", 0.3456, 0.3411, 0.7471], ["Mg", "4b", 0.447, 0.1564, 0.9497], ["Al", "2a", 0.6271, 0, 0.6566], ["Al", "2a", 0.6385, 0, 0.1714], ["Al", "2a", 0.8171, 0, 0.5354], ["Al", "4b", 0.0957, 0.093, 0.7143], ["Al", "4b", 0.1857, 0.1842, 0.5318], ["Al", "4b", 0.2294, 0.4074, 0.9818], ["Al", "4b", 0.2754, 0.0908, 0.3432], ["Al", "4b", 0.4989, 0.3153, 0.1612]], "relaxed_in": "r²SCAN", "starting_structure": "a calculated one from the Alexandria database"}, "values": {"mean_charges_e": {"Mg": 1.39, "Al": -1.71}, "charges_of_unlike_sites_e": {"Mg1": 1.4, "Mg2": 1.5, "Mg3": 1.36, "Mg4": 1.41, "Mg5": 1.37, "Mg6": 1.4, "Mg7": 1.38, "Mg8": 1.38, "Mg9": 1.4, "Mg10": 1.34, "Al1": -1.19, "Al2": -1.98, "Al3": -1.24, "Al4": -1.88, "Al5": -1.9, "Al6": -1.56, "Al7": -1.64, "Al8": -1.94}, "mean_basin_volumes_Å3": {"Mg": 8.1, "Al": 33.6}}, "ground_state": {"method": "r²SCAN", "program": "our DFT code", "energy_above_hull_meV_per_atom": 5, "magnetic_order": "none"}, "run_times": {"this_property": ["Our DFT code, r²SCAN single point with Bader charges (29 atoms, 180 k-points): 38 s on 16 vCPUs (AMD EPYC)."]}}